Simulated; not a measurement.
{"formula": "CsDyCdSe3", "space_group": "Cmcm", "property": "the gap and the moments in a hybrid functional", "method": {"name": "a hybrid functional, starting from the crystal as relaxed in r²SCAN+rVV10", "program": "dft", "settings": {"hybrid": "r2SCANh"}, "run_in": "r²SCANh", "as_run": ["The DFT code calculated the crystal as relaxed in r²SCAN+rVV10, with no atom moved, in r²SCANh, which has 10% exact exchange at every range, with the rest of exchange and correlation from r²SCAN."], "in_general": "Bands and any moments are made self-consistent in the hybrid from the ground state's magnetic order, with atoms held and without spin–orbit coupling. The less a crystal screens, the more exact exchange it needs. In our tests against 125 nonmagnetic solids' measured gaps, HSE06 was mostly nearer where PBE0 gave under 5 eV, which averaged 0.5 too wide. PBE0 was nearer above. Beyond 6.5 eV both fell short. The DFT code gives the levels and the moments, and our own scripts find the band edges among them.", "caveats": ["The 4f electrons of Dy are held in the core, so these bands lack their levels, some of which may really lie inside a gap.", "Our PAW files hold the 4f electrons of Dy in the core, as those of a trivalent ion, so its 4f moments and levels are left out unless a method treats that shell by name."]}, "notes": ["The DFT code calculated the crystal as relaxed in r²SCAN+rVV10, with no atom moved, in r²SCANh, which has 10% exact exchange at every range, with the rest of exchange and correlation from r²SCAN.", "The 4f electrons of Dy are held in the core, so these bands lack their levels, some of which may really lie inside a gap."], "structure": {"cell": {"a": 4.239, "b": 15.825, "c": 11.058}, "sites": [["Cs", "4c", 0, 0.257, 0.25], ["Dy", "4a", 0, 0, 0], ["Cd", "4c", 0, 0.543, 0.25], ["Se", "4c", 0, 0.9407, 0.25], ["Se", "8f", 0, 0.3792, 0.5439]], "relaxed_in": "r²SCAN+rVV10", "starting_structure": "a measured one from the Crystallography Open Database"}, "values": {"band_gap_by_r²SCANh_in_eV": 3.22}, "notes_on_the_results": {"notes": ["Band gap (r²SCANh): 3.22 eV, indirect, from Γ to the zone-boundary point k = (0, 1, 0). The least direct gap is 3.26 eV, at Γ. r²SCAN+rVV10's own gap is 2.63 eV, and its least direct gap is 2.66 eV. Here k is in the reciprocal axes of the conventional cell."]}, "run_times": {"this_calculation": ["r²SCANh single point with band energies (12 atoms, 24 k-points, bands at 3 k-points): 1.7 min on 16 vCPUs (AMD EPYC)."]}}